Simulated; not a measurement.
{"formula": "CrPS4", "space_group": "C2/m", "property": "orbital make-up of the electronic states", "method": {"name": "r²SCAN+rVV10, with Löwdin's projections of the states", "program": "our DFT code", "known_error": "In our tests on 61 crystals, our DFT code and VASP agreed within 0.05 eV on a centre and 1 point on a share nine times in ten, but another choice of orbitals often changes a share by 10 to 60% of itself, and typically moves a centre by 0.1 eV, or by 0.3 for an early metal's d and 0.7 for a metal's p."}, "notes": ["Our DFT code projects the states on free atoms' orbitals, made orthogonal by Löwdin's method, and our own script averages over energy, so counts and shares are approximate.", "A shell's centre is the mean energy of the middle 80% of its filled states, over all its element's atoms, and its marks are the means around their 10% and 90% points. Its count includes its share of the bonds, so a formally empty shell has one too.", "Energies are from the valence-band top, and states are counted down to −17 eV. A shell may have gaps between its marks, so its centre is a mean and needn't be a level. Weight in a distant band can pull a mark far out, and the centre too.", "The shares of the highest filled and the lowest empty state are means over any states that are degenerate with them. Those within 0.3 eV can differ, since a flatter band nearby can outweigh that state.", "The rest of the states lies in shells that aren't named, such as most elements' outer s, or in no orbital, as between the atoms. Most metals' empty p shells aren't projected on, so their neighbours' counts and shares take in part of that weight.", "The remaining notes are on the crystal's structure and ground state.", "A crystal with this formula and space group has been made, but this one began from another, predicted structure, and needn't have the same arrangement of atoms.", "r²SCAN+rVV10 can choose the wrong magnetic order, or give one to a crystal that really has none."], "caution": "The crystal's structure or ground state is in some doubt; see the notes after the results.", "structure": {"cell": {"a": 12.654, "b": 3.284, "c": 5.821, "beta": 115.23}, "sites": [["Cr", "2a", 0, 0, 0], ["P", "2d", 0, 0.5, 0.5], ["S", "4i", 0.1145, 0, 0.7699], ["S", "4i", 0.3872, 0, 0.7042]], "relaxed_in": "r²SCAN+rVV10", "starting_structure": "a calculated one from the Alexandria database"}, "values": {"filled_shells": {"Cr 3d": {"electrons_per_atom": 4.8, "centre_eV": -2.45, "lower_mark_eV": -6.2, "upper_mark_eV": -1.0}, "P 3p": {"electrons_per_atom": 2.8, "centre_eV": null, "lower_mark_eV": null, "upper_mark_eV": -3.5}, "S 3p": {"electrons_per_atom": 4.4, "centre_eV": -3.31, "lower_mark_eV": -6.8, "upper_mark_eV": -1.1}}, "shares_within_0.3_eV_of_the_valence_band_top_percent": {"S 3p": 82, "Cr 3d": 15, "P 3p": 1, "the rest": 2}, "shares_within_0.3_eV_of_the_conduction_band_bottom_percent": {"S 3p": 44, "Cr 3d": 31, "P 3p": 2, "the rest": 23}, "shares_of_the_highest_filled_state_percent": {"S 3p": 97, "P 3p": 1, "the rest": 2}, "shares_of_the_lowest_empty_state_percent": {"S 3p": 42, "Cr 3d": 35, "the rest": 23}}, "ground_state": {"method": "r²SCAN+rVV10", "program": "our DFT code", "energy_above_hull_meV_per_atom": 100, "magnetic_order": "antiferromagnetic"}, "notes_on_the_results": {"notes": ["Part of P 3p lies far down, among the s bands, which pull its lower mark down to −14.0 eV, and can pull its centre too, which comes out at −7.81 eV, so neither is given as a value.", "The remaining notes are on the crystal's structure and ground state.", "The crystal lies 100 meV per atom above another structure of this formula, in space group C2/m too but 11% larger in volume.", "Calculated moments can open a gap as narrow as this crystal's in one that is really a metal, as r²SCAN's do in TaSe₂, though a real gap may also be wider."]}, "run_times": {"this_property": ["Our DFT code, r²SCAN+rVV10 single point with density of states (12 atoms, 180 k-points, 1,210-point k-mesh for the density of states, spin-polarised): 52 s on 16 vCPUs (AMD EPYC)."]}}